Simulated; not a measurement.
{"formula": "Mn(SeO4)2", "space_group": "C2/m", "property": "orbital make-up of the electronic states", "method": {"name": "r²SCAN+rVV10, with Löwdin's projections of the states", "program": "our DFT code", "known_error": "In our tests on 61 crystals, our DFT code and VASP agreed within 0.05 eV on a centre and 1 point on a share nine times in ten, but another choice of orbitals often changes a share by 10 to 60% of itself, and typically moves a centre by 0.1 eV, or by 0.3 for an early metal's d and 0.7 for a metal's p."}, "notes": ["Our DFT code projects the states on free atoms' orbitals, made orthogonal by Löwdin's method, and our own script averages over energy, so counts and shares are approximate.", "A shell's centre is the mean energy of the middle 80% of its filled states, over all its element's atoms, and its marks are the means around their 10% and 90% points. Its count includes its share of the bonds, so a formally empty shell has one too.", "What a shell has below the lowest energy that is counted, as in the 2s bands of N, O and F, is left out, so its count can be short.", "Energies are from the valence-band top, and states are counted down to −12 eV. A shell may have gaps between its marks, so its centre is a mean and needn't be a level. Weight in a distant band can pull a mark far out, and the centre too.", "The shares of the highest filled and the lowest empty state are means over any states that are degenerate with them. Those within 0.3 eV can differ, since a flatter band nearby can outweigh that state.", "The rest of the states lies in shells that aren't named, such as most elements' outer s, or in no orbital, as between the atoms. Most metals' empty p shells aren't projected on, so their neighbours' counts and shares take in part of that weight.", "These states are calculated without spin–orbit coupling, which would split Se 4p.", "The remaining notes are on the crystal's structure and ground state.", "Without a U, the gap in r²SCAN+rVV10 of a compound with moments on an open d shell can be several times too narrow.", "r²SCAN+rVV10 can choose the wrong magnetic order, or give one to a crystal that really has none."], "caution": "The crystal's structure or ground state is in some doubt; see the notes after the results.", "structure": {"cell": {"a": 9.315, "b": 6.88, "c": 4.669, "beta": 99.77}, "sites": [["Mn", "2a", 0, 0, 0], ["Se", "4i", 0.2017, 0, 0.6599], ["O", "4i", 0.1675, 0, 0.2967], ["O", "4i", 0.373, 0, 0.7568], ["O", "8j", 0.1035, 0.1778, 0.7924]], "relaxed_in": "r²SCAN+rVV10", "starting_structure": "a calculated one from the Alexandria database"}, "values": {"filled_shells": {"Mn 3d": {"electrons_per_atom": 4.8, "centre_eV": -3.0, "lower_mark_eV": -5.8, "upper_mark_eV": -0.7}, "Se 4p": {"electrons_per_atom": 1.5, "centre_eV": -5.23, "lower_mark_eV": -6.3, "upper_mark_eV": -2.2}, "O 2p": {"electrons_per_atom": 4.7, "centre_eV": -2.29, "lower_mark_eV": -6.1, "upper_mark_eV": -0.3}}, "shares_within_0.3_eV_of_the_valence_band_top_percent": {"O 2p": 90, "Mn 3d": 8, "the rest": 1}, "shares_within_0.3_eV_of_the_conduction_band_bottom_percent": {"Mn 3d": 59, "O 2p": 30, "Se 4p": 1, "the rest": 9}, "shares_of_the_highest_filled_state_percent": {"O 2p": 83, "Mn 3d": 16, "the rest": 1}, "shares_of_the_lowest_empty_state_percent": {"Mn 3d": 61, "O 2p": 27, "the rest": 11}}, "ground_state": {"method": "r²SCAN+rVV10", "program": "our DFT code", "energy_above_hull_meV_per_atom": 172, "magnetic_order": "antiferromagnetic"}, "notes_on_the_results": {"notes": ["The remaining notes are on the crystal's structure and ground state.", "The crystal's relaxation moved far from the starting structure."]}, "run_times": {"this_property": ["Our DFT code, r²SCAN+rVV10 single point with density of states (22 atoms, 5×5×5 k-mesh, 10×10×10 k-mesh for the density of states, spin-polarised): 75 s on 16 vCPUs (AMD EPYC)."]}}